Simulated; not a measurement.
{"formula": "SrLa4Al5", "space_group": "P4/mmm", "property": "electric field gradients and quadrupole couplings", "method": {"name": "r²SCAN", "program": "dft", "known_error": "In our tests on 74 crystals, 83 quadrupole couplings of various elements lay typically 10% from the measured ones, and within 25% four times in five, though small ones can be far off."}, "notes": ["The gradients are for atoms at rest. Vzz is the tensor's principal value of largest size. A coupling is the size of eQVzz/h, for the isotope's tabulated quadrupole moment Q (Stone, IAEA, INDC(NDS)-0833, 2021). A site's number counts its element's sites in the structure's order."], "caution": "Some of these results are doubtful; see the notes after them.", "structure": {"cell": {"a": 3.837, "c": 19.248}, "sites": [["Sr", "1a", 0, 0, 0], ["La", "2g", 0, 0, 0.2036], ["La", "2g", 0, 0, 0.4019], ["Al", "1d", 0.5, 0.5, 0.5], ["Al", "2h", 0.5, 0.5, 0.1081], ["Al", "2h", 0.5, 0.5, 0.3039]], "relaxed_in": "r²SCAN", "starting_structure": "a guess, made by putting other elements into a known structure and scaling its cell"}, "values": {"sites": {"Sr": {"Vzz_1e21_V_per_m2": -1.42, "asymmetry": 0.0, "isotope": "87Sr", "quadrupole_coupling_size_MHz": 10.5, "highest_NQR_line_MHz": 1.75}, "La1": {"Vzz_1e21_V_per_m2": 2.02, "asymmetry": 0.0, "isotope": "139La", "quadrupole_coupling_size_MHz": 10.1, "highest_NQR_line_MHz": 2.16}, "La2": {"Vzz_1e21_V_per_m2": 0.6, "asymmetry": 0.0, "isotope": "139La", "quadrupole_coupling_size_MHz": 2.97, "highest_NQR_line_MHz": 0.636}, "Al1": {"Vzz_1e21_V_per_m2": 0.09, "asymmetry": 0.0, "Vzz_axis": "along c", "isotope": "27Al", "quadrupole_coupling_size_MHz": 0.331, "highest_NQR_line_MHz": 0.099}, "Al2": {"Vzz_1e21_V_per_m2": 0.05, "asymmetry": 0.0, "Vzz_axis": "along c", "isotope": "27Al", "quadrupole_coupling_size_MHz": 0.163, "highest_NQR_line_MHz": 0.049}, "Al3": {"Vzz_1e21_V_per_m2": 0.18, "asymmetry": 0.0, "Vzz_axis": "along c", "isotope": "27Al", "quadrupole_coupling_size_MHz": 0.654, "highest_NQR_line_MHz": 0.196}}}, "ground_state": {"method": "r²SCAN", "program": "dft", "energy_above_hull_meV_per_atom": 127, "magnetic_order": "none"}, "notes_on_the_results": {"notes": ["At Al2, a coarser mesh of k-points changes the gradient by 20%.", "By Löwdin's projections, Al1's p orbital along the axis of Vzz holds 0.70 electrons, and the two across it 0.70 each on average; Al2's p orbital along the axis of Vzz holds 0.71 electrons, and the two across it 0.70 each on average; Al3's p orbital along the axis of Vzz holds 0.69 electrons, and the two across it 0.70 each on average. These counts move charge from anions to cations, so they compare only between sites with like neighbours, and to about 0.03 electron. In our tests an imbalance of under 0.2 electron followed the gradient poorly.", "At Sr, La1 and La2, a coarser mesh of k-points may change the gradient by up to a quarter, or by 0.04 × 10²¹ V/m² where it is small."]}, "run_times": {"this_property": ["r²SCAN single point with electric field gradients, 2 runs (10 atoms): 9 s (676 k-points) and 13 s (1,350 k-points) on 16 vCPUs (AMD EPYC).", "r²SCAN single point (10 atoms, 324 k-points): 20 s on 4 vCPUs (AMD EPYC).", "Together these used 7.2 vCPU-minutes."]}}